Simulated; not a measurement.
{"formula": "FeCoIr3", "space_group": "R3m", "property": "Mössbauer parameters", "of": {"nucleus": "193Ir"}, "method": {"name": "r²SCAN", "program": "dft", "known_error": "These runs use the DFT code's usual PAW data, as the ground state did."}, "notes": ["The hyperfine field rests on the calculated magnetic order, leaves out its orbital and dipolar parts, which can be as large, and isn't given as a value. It has hardly been tested at this nucleus, and may be several times off.", "Spin–orbit coupling is left out, which can move the gradients at and beside Ir. In our tests it moved some heavy elements' by next to nothing, and Bi's in Bi₂Se₃ by over half.", "The gradients are those of the magnetic state, whose order, uneven filling of the orbitals or slight distortion can give a site a gradient or an asymmetry that the structure's symmetry forbids.", "The remaining notes are on the crystal's structure and ground state.", "r²SCAN puts the magnetic metals Cr, Fe and Co too low in energy beside many of their compounds, so one that has been made can seem unstable, most of all where that element is among its competing phases.", "r²SCAN can give a metal moments that are too large, or that the real one lacks, and can choose the wrong order."], "caution": "Some of these results are doubtful; see the notes after them.", "values": {"sites": {"Ir1": {"isomer_shift_mm_per_s": 0.39, "quadrupole_splitting_mm_per_s": 0.08, "contact_hyperfine_field_T": null}, "Ir2": {"isomer_shift_mm_per_s": 0.69, "quadrupole_splitting_mm_per_s": 1.08, "Vzz_1e21_V_per_m2": 7.02, "asymmetry": 0, "Vzz_axis": "along c", "contact_hyperfine_field_T": null}, "Ir3": {"isomer_shift_mm_per_s": 0.4, "quadrupole_splitting_mm_per_s": 0.26, "Vzz_1e21_V_per_m2": 1.71, "asymmetry": 0, "Vzz_axis": "along c", "contact_hyperfine_field_T": null}}, "mean_isomer_shift_mm_per_s": 0.49}, "structure": {"cell": {"a": 2.682, "c": 32.022}, "sites": [["Fe", "3a", 0, 0, 0], ["Co", "3a", 0, 0, 0.2018], ["Ir", "3a", 0, 0, 0.3989], ["Ir", "3a", 0, 0, 0.6006], ["Ir", "3a", 0, 0, 0.8041]], "relaxed_in": "r²SCAN", "starting_structure": "a calculated one from the Alexandria database"}, "ground_state": {"method": "r²SCAN", "program": "dft", "energy_above_hull_meV_per_atom": 81, "magnetic_order": "ferrimagnetic"}, "notes_on_the_results": {"notes": ["The parameters are for atoms at rest. Velocities are for the γ ray of 73 keV. The splitting has the sign of eQVzz, for the ground level's tabulated quadrupole moment Q of +751 mb (Stone, IAEA, INDC(NDS)-0833, 2021). A site's number counts its element's sites in the structure's order.", "At Ir1, a coarser mesh of k-points changes the quadrupole splitting by 0.03 mm/s.", "So its gradient, in 10²¹ V/m², isn't given as a value: Vzz = +0.53 along c and η = 0.", "At Ir1 the calculation gives a contact hyperfine field of −30.8 T, counted as positive along the crystal's net spin moment.", "At Ir2, a coarser mesh of k-points changes the quadrupole splitting by 0.07 mm/s.", "At Ir2 the calculation gives a contact hyperfine field of −12.0 T, counted as positive along the crystal's net spin moment.", "At Ir3, a coarser mesh of k-points changes the quadrupole splitting by 0.04 mm/s.", "At Ir3 the calculation gives a contact hyperfine field of +24.9 T, counted as positive along the crystal's net spin moment.", "By Löwdin's projections in the DFT code, Ir1's d orbitals hold 7.96 electrons, and dxy + dx²−y² − (dxz + dyz)/2 − dz² is −0.17, with z along the axis of Vzz; Ir2's d orbitals hold 8.00 electrons, and dxy + dx²−y² − (dxz + dyz)/2 − dz² is −0.19, with z along the axis of Vzz; Ir3's d orbitals hold 7.93 electrons, and dxy + dx²−y² − (dxz + dyz)/2 − dz² is −0.15, with z along the axis of Vzz. These counts move charge from anions to cations, so they compare only between sites with like neighbours, and to about 0.03 electron. A positive imbalance makes Vzz more positive, but uneven p orbitals, which aren't counted, often outweigh it.", "The isomer shift is against Ir metal, from the density at the nucleus by a straight line that is fitted to the measured shifts of 7 sites. So few sites make the known error itself unsure, and five of them are complex ions, which we calculated in salts of our own choice."]}, "run_times": {"this_property": ["r²SCAN single point with electric field gradients (5 atoms, 6,534 k-points, spin-polarised): 61 s on 16 vCPUs (Intel Xeon).", "r²SCAN single point with electric field gradients on a coarser k-mesh as a check (5 atoms, 3,125 k-points, spin-polarised): 2.7 min on 4 vCPUs (Intel Xeon).", "r²SCAN single point (5 atoms, 1,568 k-points, spin-polarised): 1.7 min on 4 vCPUs (AMD EPYC).", "Together these used 34 vCPU-minutes."]}}